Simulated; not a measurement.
{"formula": "Y2Fe17C3", "space_group": "R-3m", "property": "vacancy", "of": {"defect": "Fe vacancy", "site": ["Fe", "9d", 0.5, 0, 0.5], "charge": 0}, "method": {"name": "r²SCAN supercell, relaxed in a fixed cell", "program": "dft", "known_error": "In 25 pure metals the vacancy's energy was 0.3 eV from the measured one on average and up to 1.1 eV off; no alloy or metallic compound was checked, and of magnetic compounds only two oxides, whose O vacancies were 0.3 and 0.9 eV too high."}, "notes": ["It is in a ferromagnetic supercell of 88 atoms that repeats every 10.9 Å.", "An element's sites are numbered in the order in which the structure lists them.", "The remaining notes are on the crystal's structure and ground state.", "r²SCAN puts the magnetic metals Cr, Fe and Co too low in energy beside many of their compounds, so one that has been made can seem unstable, most of all where that element is among its competing phases.", "r²SCAN can give a metal moments that are too large, or that the real one lacks, and can choose the wrong order."], "caution": "Some of these results are doubtful; see the notes after them.", "structure": {"cell": {"a": 8.713, "c": 12.534}, "sites": [["Y", "6c", 0, 0, 0.3419], ["Fe", "6c", 0, 0, 0.0961], ["Fe", "9d", 0.5, 0, 0.5], ["Fe", "18f", 0.2835, 0, 0], ["Fe", "18h", 0.1626, 0.8374, 0.1795], ["C", "9e", 0.5, 0, 0]], "relaxed_in": "r²SCAN", "starting_structure": "a calculated one from the Materials Project"}, "values": {"formation_energy_with_its_atom_put_in_its_element_eV": 2.13, "the_same_with_no_atom_moved_eV": 2.37, "element_as": "ferromagnetic bcc Fe (space group Im-3m)", "change_of_net_moment_muB": -2.4}, "ground_state": {"method": "r²SCAN", "program": "dft", "energy_above_hull_meV_per_atom": 49, "magnetic_order": "ferromagnetic"}, "notes_on_the_results": {"notes": ["Of the sites that DFT relaxed, the cheapest is Fe2.", "Relaxing moves the nearest atoms: 10 Fe by between 0.08 Å inwards and 0.04 Å outwards.", "A learned potential (PET-OMat) gave DFT its first guesses, and found no other low minimum by pushing the atoms around this vacancy. Also relaxed: Fe4, 0.46 eV higher (its largest move is Fe's 0.11 Å); Fe1, 0.59 eV higher (its largest move is Fe's 0.31 Å); Fe3, 0.69 eV higher (its largest move is Fe's 0.11 Å). That comparison is only on the relaxation's coarser k-points.", "The crystal lies above a mixture that has elemental Fe, so Fe's chemical potential in it may be above the element's, which would raise the energy by as much."]}, "run_times": {"this_property": ["The learned potential PET-OMat, relaxations of a supercell with a vacancy (87 atoms, 4 defect positions): 62 s on 16 vCPUs (AMD EPYC).", "r²SCAN relaxation in a fixed cell, 6 runs (3×3×3 k-mesh, spin-polarised): from 97 s to 3.9 min (both of those: 87 atoms, 5 steps) on 16 vCPUs, summing to 18 min.", "r²SCAN single point, 7 runs (spin-polarised): from 7 s (22 atoms, 108 k-points) to 13 min (87 atoms, 175 k-points) on 16 vCPUs, summing to 29 min.", "Together these used 13 vCPU-hours.", "Its runs, timed or not, include those on the perfect crystal, but not any shared ones behind its element's energy."]}}